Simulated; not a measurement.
{"formula": "Sr2Ru7O18", "space_group": "P-1", "property": "surface energy and work function", "of": {"face": "(0 1 0)", "terminations": ["O, with RuO at 0.26 Å, O at 0.53 Å and O at 0.98 Å beneath it as cut", "RuO2, with O at 0.53 Å beneath it as cut"]}, "method": {"name": "r²SCAN on a slab", "program": "dft", "known_error": "In our r²SCAN tests on four faces of Fe and Ni, work functions were 0.25 to 1.0 eV too low, and Fe's mean surface energy matched measurement; other magnets' are untested."}, "notes": ["The slab was started in the crystal's magnetic order, and no other was tried at the face.", "The surface stress is rough: in our test on one face of a metal, it went from 0.8 to 1.9 N/m with the mesh and the thickness.", "The moments are sizes, for each element's outermost atoms, however deep those lie. Each is within a sphere whose radius is about 0.4 of its atom's shortest bond, so a change in that bond at the face changes the value by that alone.", "The cut breaks 10.0 Ru–O (1.92 to 2.01 Å) and 8.0 Sr–O (2.63 to 2.91 Å) bonds per nm², for the two new faces together.", "The slab's two sides differ, so its energy and stress are their means, and any pair of numbers is in the order of the terminations.", "The slab is bare and stoichiometric. A learned potential (PET-OMat) chose its cut and starting positions, from which r²SCAN relaxed it, with its middle held. A reconstruction may have been missed, and no other thickness was tried.", "The remaining notes are on the crystal's structure and ground state.", "r²SCAN can choose the wrong magnetic order, or give one to a crystal that really has none."], "caution": "Some of these results are doubtful; see the notes after them.", "structure": {"cell": {"a": 6.665, "b": 7.048, "c": 7.538, "alpha": 92.39, "beta": 95.24, "gamma": 115.94}, "sites": [["Sr", "2i", 0.3148, 0.6826, 0.1046], ["Ru", "1a", 0, 0, 0], ["Ru", "2i", 0.1702, 0.3813, 0.6955], ["Ru", "2i", 0.2056, 0.8781, 0.6891], ["Ru", "2i", 0.387, 0.2803, 0.3831], ["O", "2i", 0.0637, 0.2723, 0.916], ["O", "2i", 0.0911, 0.7616, 0.4537], ["O", "2i", 0.0917, 0.1295, 0.2508], ["O", "2i", 0.1043, 0.6058, 0.7832], ["O", "2i", 0.2831, 0.1682, 0.6099], ["O", "2i", 0.287, 0.0111, 0.9305], ["O", "2i", 0.32, 0.5159, 0.4769], ["O", "2i", 0.4835, 0.5509, 0.8109], ["O", "2i", 0.4969, 0.0838, 0.3238]], "relaxed_in": "r²SCAN", "starting_structure": "a guess, made by putting other elements into another crystal's structure, and relaxing or resizing it with learned potentials", "slab": {"atoms": 108, "thickness_A": 12.6, "surface_cell": {"a": 9.59, "b": 10.51, "gamma": 97.1}}}, "values": {"mean_surface_energy_J_per_m2": 1.06, "work_function_eV": [5.48, 5.74], "mean_tensile_surface_stress_averaged_over_directions_N_per_m": 0.4, "outer_atoms_move_out_from_slab_middle_A": [{"O": -0.1}, {"O": {"least": -0.01, "greatest": 1.35}, "Ru": -0.09}], "moment_within_spheres_of_topmost_atoms_μB": [{"Ru": 0.84}, {"Ru": 0.31}], "their_moment_within_spheres_in_the_crystal_μB": [{"Ru": 1.06}, {"Ru": 0.93}]}, "ground_state": {"method": "r²SCAN", "program": "dft", "energy_above_hull_meV_per_atom": 15, "magnetic_order": "antiferromagnetic", "kind_of_order_is_decided_in_this_method": false}, "notes_on_the_results": {"notes": ["Relaxing moves O atoms by up to 1.8 Å, so the values are of a face that has rearranged, and may no longer end as it was cut.", "The slab has a gap of 0.20 eV, at whose middle the Fermi level is taken.", "The remaining notes are on the crystal's structure and ground state.", "The magnetic order is undecided, since the lowest states are too close to rank with confidence.", "Against the structure on which the magnetic orders were first compared, the lowest one's relaxation strains the crystal by up to 1.9% and shifts atoms by up to 0.10 Å.", "Without a U, the gap in r²SCAN of a compound with moments on an open d shell can be several times too narrow.", "The ground state leaves out spin–orbit coupling, which is strong on Ru, and can change or remove the moments, and with them the order and any gap."]}, "run_times": {"this_property": ["The learned potential PET-OMat, first guess at the structure, which DFT may not use (54 atoms): 13 s on 4 vCPUs (Intel Xeon).", "The learned potential PET-OMat, screening and relaxations of candidate slabs, 6 runs: from 10 s (at most 96 atoms) to 8.4 min (at most 157 atoms, 7 faces) on 16 vCPUs (AMD EPYC), summing to 19 min.", "r²SCAN relaxation in a fixed cell, 3 runs (108 atoms, spin-polarised, cell with vacuum): from 17 min (20 k-points, 8 steps) to 53 min (20 k-points, 18 steps) on 16 vCPUs (Intel Xeon), summing to 92 min.", "r²SCAN single point, 6 runs (spin-polarised): from 6.4 min (54 atoms, 360 k-points) to 30 min (108 atoms, 40 k-points, cell with vacuum) on 16 vCPUs (Intel Xeon), summing to 93 min.", "r²SCAN single point with band energies (108 atoms, 36 k-points, bands at 14 k-points, spin-polarised, cell with vacuum): 21 min on 16 vCPUs (Intel Xeon).", "Together these used 60 vCPU-hours.", "These runs were for 3 cuts of its faces together."]}}